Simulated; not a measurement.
{"formula": "Dy2O2S", "space_group": "P-3m1", "property": "refractive index and optical absorption", "method": {"name": "r²SCAN by independent particles, moved to HSE06's gap, without excitons, local fields, phonons or spin–orbit coupling", "program": "our DFT code"}, "notes": ["The 4f electrons of Dy are held in the core, so every transition from or to them is missing, and the real crystal can absorb light below these onsets.", "The remaining notes are on the crystal's structure and ground state.", "Dy is calculated as trivalent, with its 4f electrons held in the core, so their moment and levels are left out. Its PAW file is pslibrary's, regenerated with an added f projector that was set by agreement with VASP.", "The gap in r²SCAN is usually too narrow, but the 4f levels that are left out, above all Pr's and Tb's, can really lie inside a wide gap, and make the real one narrower still."], "caution": "The crystal's structure or ground state is in some doubt; see the notes after the results.", "structure": {"cell": {"a": 3.786, "c": 6.583}, "sites": [["Dy", "2d", "1/3", "2/3", 0.283], ["O", "2d", "1/3", "2/3", 0.6289], ["S", "1a", 0, 0, 0]], "relaxed_in": "r²SCAN", "starting_structure": "a calculated one from the Materials Project"}, "values": {"refractive_index_at_long_wavelengths": 2.16, "electronic_permittivity": 4.67, "refractive_index_at_589_nm": 2.22, "birefringence_at_long_wavelengths": 0.002, "birefringence_at_589_nm": 0.0, "abbe_number": 30, "onset_of_direct_absorption_at_1_per_μm_eV": 4.79, "onset_above_band_gap_eV": 0.7, "onset_of_direct_absorption_at_10_per_μm_eV": 5.5, "direct_absorption_at_589_nm_per_μm": 0, "efficiency_of_an_ideal_solar_cell_0.5_μm_thick_by_direct_absorption_percent": 0.0}, "ground_state": {"method": "r²SCAN", "program": "our DFT code", "energy_above_hull_meV_per_atom": 0, "magnetic_order_without_4f_moments": "none"}, "notes_on_the_results": {"notes": ["Every transition is moved up by 0.63 eV, which makes the least direct gap 4.35 eV, as in HSE06. The band gap in HSE06 is 4.09 eV, and without phonons nothing is absorbed between the two.", "The transition across r²SCAN's least direct gap, at Γ, is weak: its Kane energy 2|p|²/m is 0.03 eV, as a mean over polarisations (0.04 across c and 0.00 along c). That is summed over the 2 transitions within about 0.03 eV of the lowest. The first transition at that point whose mean Kane energy is 1 eV or more lies 1.28 eV higher.", "Direct absorption that is under 1 per μm, but can still matter in a thick piece, begins at the least direct gap of 4.35 eV.", "Some polarisation reaches 1 per μm at 4.68 eV, and at 4.89 eV all of them do, a spread of 0.21 eV. By axis, it is first reached at 4.89 eV across c and 4.68 eV along c.", "Up to 11 eV, the mean ε₂, smoothed, has a peak of 11 at 8.4 eV.", "The onsets share the error of HSE06's gap. In our tests on crystals other than halides to which it gave 4 to 6 eV, HSE06 missed 14 measured band gaps by 0.4 eV on average, nearly always too narrow, and 28 edges of absorption by as much, either way.", "The remaining notes are on the crystal's structure and ground state.", "Learned potentials relaxed some other structures of this formula and put them higher, and DFT didn't calculate them, so one may still be lower."], "on_the_method": {"known_error": "We have no test with 4f electrons held in the core, and in our tests on 54 other crystals with direct gaps over 1.2 eV, it missed the refractive index measured below the gap by 3% on average."}}, "run_times": {"this_property": ["Our DFT code, HSE06 single point with band energies (5 atoms, 75 k-points, bands at 3 k-points): 10 s on 16 vCPUs (AMD EPYC).", "Our DFT code, r²SCAN single point with independent-particle optics, 2 runs (5 atoms, 243 k-points): 6 s (1 k-point for the optics, 21 empty bands) and 59 s (28 empty bands) on 4 vCPUs (AMD EPYC).", "Together these used 7.0 vCPU-minutes."]}}